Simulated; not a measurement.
{"formula": "TlBr", "space_group": "Pm-3m", "property": "the elastic constants, and the bulk, shear and Young's moduli", "method": {"name": "small strains, starting from the crystal as relaxed in vdW-DF2", "program": "VASP 6.6.1", "run_in": "vdW-DF2", "as_run": ["VASP strained the relaxed crystal, in vdW-DF2."], "in_general": "The cell is strained slightly along each independent direction, its atoms are relaxed, and the elastic constants are read from the stresses, in the ground state's own method and magnetic order. The moduli are Hill's means for a dense polycrystal at 0 K. They say how a perfect crystal gives at first, and nothing of when it yields or breaks. Our DFT code, VASP or ABINIT gives the forces and stresses, and our own scripts fit the constants to them. Outside our DFT code they also relax the atoms, and they correct VASP's stress for its cutoff."}, "notes": ["VASP strained the relaxed crystal, in vdW-DF2."], "values": {"bulk_modulus_in_GPa": 20, "shear_modulus_in_GPa": 7, "Young's_modulus_in_GPa": 20}, "structure": {"cell": {"a": 4.153}, "sites": [["Tl", "1a", 0, 0, 0], ["Br", "1b", 0.5, 0.5, 0.5]], "relaxed_in": "vdW-DF2", "starting_structure": "a measured one from the Crystallography Open Database"}, "notes_on_the_results": {"notes": ["Elastic constants in GPa (atoms relaxed under strains of about 1%): C₁₁ = 36.1, C₁₂ = 12.6, C₄₄ = 5.5.", "A polycrystal, by Hill's mean: bulk modulus 20.4 GPa, shear modulus 7.5 GPa, Young's modulus 19.9 GPa, Poisson's ratio 0.34."]}, "run_times": {"this_calculation": ["The learned potential PET-OMat, finite-difference Hessian to precondition DFT's relaxation, 2 runs (2 atoms): 1 s each on 4 vCPUs (AMD EPYC).", "VASP, vdW-DF2 relaxation in a fixed cell for the elastic constants, 2 runs (2 atoms, 256 k-points, 1 step): 18 to 23 s each on 16 vCPUs (AMD EPYC).", "Together these used 11 vCPU-minutes."]}}